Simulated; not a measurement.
{"formula": "ScGa2", "space_group": "Imma", "property": "surface energy and work function", "of": {"face": "(0 1 1)", "termination": "ScGa, with Ga at 0.96 Å beneath it as cut"}, "method": {"name": "r²SCAN on a slab", "program": "dft", "known_error": "In our r²SCAN tests, work functions were 0.2 eV too low on average and up to 0.7 (37 faces of 16 crystals), and five elements' mean surface energies within 21% of measurement; compounds' are untested."}, "notes": ["The surface stress is rough: in our test on one face of a metal, it went from 0.8 to 1.9 N/m with the mesh and the thickness.", "The cut breaks 28.6 Sc–Ga (2.94 to 2.96 Å), 14.3 Sc–Sc (3.43 to 3.63 Å) and 4.8 Ga–Ga (2.57 Å) bonds per nm², for the two new faces together.", "The slab is bare and stoichiometric. A learned potential (PET-OMat) chose its cut and starting positions, from which r²SCAN relaxed it. A reconstruction may have been missed, and no other thickness was tried."], "caution": "The crystal's structure or ground state is in some doubt; see the notes after the results.", "structure": {"cell": {"a": 4.086, "b": 6.6, "c": 7.868}, "sites": [["Sc", "4e", 0, 0.25, 0.0596], ["Ga", "8h", 0, 0.0466, 0.6588]], "relaxed_in": "r²SCAN", "starting_structure": "a measured one from the Crystallography Open Database", "slab": {"atoms": 18, "thickness_A": 15.2, "surface_cell": {"a": 4.09, "b": 5.53, "gamma": 68.3}}}, "values": {"surface_energy_J_per_m2": 1.24, "work_function_eV": 3.59, "tensile_surface_stress_averaged_over_directions_N_per_m": 0.8, "outer_atoms_move_out_from_slab_middle_A": {"Ga": 0.07, "Sc": -0.2}}, "ground_state": {"method": "r²SCAN", "program": "dft", "energy_above_hull_meV_per_atom": 0, "magnetic_order": "none"}, "notes_on_the_results": {"notes": ["Another cut of this face gives 1.16 J/m².", "The remaining notes are on the crystal's structure and ground state.", "Learned potentials relaxed some other structures of this formula and put them higher, and DFT didn't calculate them, so one may still be lower."]}, "run_times": {"this_property": ["The learned potential PET-OMat, first guess at the structure, which DFT may not use (6 atoms): 6 s on 4 vCPUs (Intel Xeon).", "The learned potential PET-OMat, screening and relaxations of candidate slabs, 3 runs (at most 112 atoms): from 29 s (1 face) to 2.2 min (12 faces) on 16 vCPUs (AMD EPYC), summing to 3.2 min.", "r²SCAN relaxation in a fixed cell, 5 runs (cell with vacuum): from 18 s (18 atoms, 81 k-points, 4 steps) to 39 s (30 atoms, 36 k-points, 5 steps) on 16 vCPUs (AMD EPYC), summing to 2.2 min.", "r²SCAN single point, 8 runs: from 19 s (6 atoms, 2,430 k-points) to 34 s (18 atoms, 196 k-points, cell with vacuum) on 16 vCPUs (AMD EPYC), summing to 3.7 min.", "Together these used 2.5 vCPU-hours.", "These runs were for 5 cuts of its faces together."]}}